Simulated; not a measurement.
{"formula": "W2C", "space_group": "Pbcn", "property": "core-level shift in X-ray photoemission", "of": {"line": "W 4f", "reference": "tungsten, in space group 229"}, "method": {"name": "r²SCAN without spin–orbit coupling, with a core electron lifted to the Fermi level on one atom in a supercell of 48 atoms, and the valence electrons relaxed (ΔSCF). Our own script subtracts the reference crystal's result", "program": "VASP 6.6.1", "known_error": "In our tests on 43 lines of metals it missed the measured shifts by 0.3 eV on average, and Pd's and Pt's in intermetallics were about 0.6 too high."}, "notes": ["A positive shift is a higher binding energy than the reference's. The initial-state part is from the level's depth in the ground state, and the screening part is positive where the hole is screened less well than in the reference. Satellites, vibrations and surfaces are left out.", "The level's depth is from the crystal's own cell, and the screening part from two runs of the supercell with the same settings, with the hole and without. There the hole's atom is a species of its own, and the others may have softer PAW files.", "The reference was calculated at its measured structure."], "values": {"binding_energy_from_the_fermi_level_eV": 31.73, "binding_energy_shift_eV": 0.33, "initial_state_part_eV": 0.52, "screening_part_eV": -0.19, "counted_from": "the Fermi level", "reference_counted_from": "the Fermi level"}, "structure": {"cell": {"a": 4.716, "b": 6.079, "c": 5.207}, "sites": [["W", "8d", 0.244, 0.1232, 0.0811], ["C", "4c", 0, 0.3788, 0.25]], "relaxed_in": "r²SCAN", "starting_structure": "a calculated one from the Materials Project"}, "ground_state": {"method": "r²SCAN", "program": "our DFT code", "energy_above_hull_meV_per_atom": 110, "magnetic_order": "none"}, "run_times": {"this_property": ["VASP, r²SCAN ground state with its core levels, 2 runs: 26 s (1 atom, 24×24×24 k-mesh) and 1.7 min (12 atoms, 588 k-points) on 16 vCPUs (AMD EPYC).", "VASP, r²SCAN ΔSCF core-level binding energy from a ground state and a core-hole run, 2 runs: 5.2 min (27 atoms, 4×4×4 k-mesh) and 11 min (48 atoms, 45 k-points) on 16 vCPUs.", "Together these used 4.9 vCPU-hours.", "Its runs, timed or not, include those on its reference."]}}